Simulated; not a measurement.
{"formula": "FeZn", "space_group": "I4/mmm", "property": "relaxed structure and formation energy", "method": {"name": "r²SCAN", "program": "dft", "known_error": "On magnetic metals in our tests, it missed measured formation enthalpies by 0.08 eV per atom and volumes by 2% on average. Its competing phases and elements may have used any of our builds. Put on one zero, their energies agreed within 0.13 meV per atom in nine of ten, but about one magnetic run in fifty ended in another state."}, "notes": ["The hull is built from a list of measured and predicted phases of these elements, in the same method. Most of those were relaxed by a learned potential and then loosely by DFT, which in a few left the potential's cell as it was.", "In our tests the cohesive energies of 22 transition metals missed by 0.4 eV per atom on average, and a compound carries its elements' errors in proportion.", "The states at the Fermi level are averaged over about 0.1 eV.", "A label such as Fe1 counts that element's sites, in the structure's order.", "The formation energy is relative to ferromagnetic bcc Fe and hcp Zn.", "r²SCAN puts the magnetic metals Cr, Fe and Co too low in energy beside many of their compounds, so one that has been made can seem unstable, most of all where that element is among its competing phases. In our tests, the formation energies of CoSb, Co₂P, Zr₂Co, HfCo₂, FeGe, FeSi and Cr₃Si lay about 0.1 to 0.2 eV per atom above measured ones, but those of Pt's alloys with Cr or Fe (CrPt₃, FePt, FePt₃ and Fe₃Pt) lay about as far below.", "r²SCAN can give a metal moments that are too large, or that the real one lacks, and can choose the wrong order."], "values": {"formation_energy_eV_per_atom": -0.004, "energy_above_hull_meV_per_atom": 18, "cohesive_energy_eV_per_atom": 3.07, "band_gap_eV": 0.0, "states_at_fermi_level_per_eV_per_atom": 0.32, "unenhanced_sommerfeld_coefficient_mJ_per_K2_per_mol_of_atoms": 0.75, "density_g_per_cm3": 8.0, "volume_Å3_per_atom": 12.59, "magnetic_order": "ferromagnetic", "kind_of_order_is_decided_in_this_method": true, "net_moment_μB_per_formula_unit": 2.49, "dimensions_of_bonding": 3, "is_polar": false, "nearest_neighbours_Å": {"Fe–Fe": 2.47, "Fe–Zn": 2.5, "Zn–Zn": 2.59}, "neighbours": {"Fe1": "8 Fe (4 at 2.47 and 4 at 2.83 Å) and 4 Zn at 2.50 Å", "Fe2": "4 Fe at 2.47 Å and 8 Zn (4 at 2.62 and 4 at 2.83 Å)", "Zn1": "8 Zn (4 at 2.59 and 4 at 2.83 Å) and 4 Fe at 2.62 Å", "Zn2": "8 Fe (4 at 2.50 and 4 at 2.83 Å) and 4 Zn at 2.59 Å"}, "lowest_mixture_of_other_formulas": [{"formula": "Fe4Zn9", "space_group": "I-43m", "share_of_atoms": 0.722, "formation_energy_eV_per_atom": -0.031, "structure_is_from": "the Materials Project"}, {"formula": "Fe", "share_of_atoms": 0.278}], "energy_above_that_mixture_meV_per_atom": 18}, "structure": {"cell": {"a": 3.998, "c": 12.6}, "sites": [["Fe", "4d", 0, 0.5, 0.25], ["Fe", "4e", 0, 0, 0.1346], ["Zn", "4c", 0, 0.5, 0], ["Zn", "4e", 0, 0, 0.3689]], "relaxed_in": "r²SCAN", "before_relaxation": {"source": "a calculated one from the Open Quantum Materials Database", "space_group": "Pmmn", "origin_choice": 2, "cell": {"a": 4.201, "b": 11.291, "c": 4.209}, "sites": [["Fe", "4e", 0.25, 0, 0.2408], ["Fe", "4e", 0.25, 0.1171, 0.7435], ["Zn", "2a", 0.25, 0.25, 0.2414], ["Zn", "2b", 0.25, 0.75, 0.239], ["Zn", "4e", 0.25, 0.6173, 0.7375]]}}, "notes_on_the_results": {"notes": ["DFT reaches this structure both by itself and after a learned potential has taken the relaxation's first steps. No distortion of lower symmetry was looked for, except any that an order of spins or orbitals brings, so the crystal may be unstable against one.", "The crystal's relaxation began in space group Pmmn with 16 atoms in the primitive cell, and ended within 0.03 Å of the higher symmetry of space group I4/mmm.", "Another structure of this formula, one from the Materials Project in space group P4/mmm, lies 9 meV per atom below the crystal. That structure has a formation energy of −0.013 eV per atom and 12.5 Å³ per atom, and is listed with 2 atoms in its primitive cell. On its own mesh of k-points, that structure's gap is zero in r²SCAN."]}, "run_times": {"relaxation_and_ground_state": ["The learned potential PET-OMat, first guess at the structure, which DFT may not use (16 atoms): 8 s on 4 vCPUs (Intel Xeon).", "r²SCAN single point, 4 runs (16 atoms): from 7 s (168 k-points, light settings) to 12 s (50 k-points, spin-polarised) on 4 vCPUs (AMD EPYC), summing to 37 s.", "r²SCAN single point, 35 runs (spin-polarised): from 6 s (16 atoms, 168 k-points, light settings) to 44 s (32 atoms, 96 k-points, light settings) on 16 vCPUs, summing to 8.6 min.", "r²SCAN relaxation, 12 runs (16 atoms, spin-polarised): from 7 s (196 k-points, 2 steps) to 49 s (196 k-points, 10 steps) on 16 vCPUs, summing to 4.2 min.", "r²SCAN single point with band energies (8 atoms, 972 k-points, bands at 363 k-points, spin-polarised): 14 s on 16 vCPUs (AMD EPYC).", "Together these used 3.5 vCPU-hours."]}}